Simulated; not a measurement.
{"formula": "Mn2Co4Zn3", "space_group": "P-3m1", "property": "magnetocrystalline anisotropy and orbital moments", "method": {"name": "r²SCAN with spin–orbit coupling, in the projected form, by second variation, summed by tetrahedra", "program": "dft", "known_error": "On 20 ferromagnetic metals in our tests, given their measured structures and orders, it had the measured easy direction for 16 and the anisotropy constant within a factor of two for 10, but another order can reverse its sign. r²SCAN has no unique form for spins that can tilt. On 60 random magnets with small cells, in the DFT code but with smearing, older PAW data and coarser k-meshes, the spin–orbit part in its multicollinear form, which we trust less, differed from the projected form's by a median of 21%, and had the other sign for 6. In the projected form, second variation came within 10% of self-consistent runs for 56 of the 58 of those that had both."}, "notes": ["The anisotropy is for 0 K, and includes the dipolar energy. We haven't tested the orbital moments against measurements.", "An element's sites are numbered as they come in the structure.", "The remaining notes are on the crystal's structure and ground state.", "r²SCAN puts the magnetic metals Cr, Fe and Co too low in energy beside many of their compounds, so one that has been made can seem unstable, most of all where that element is among its competing phases.", "r²SCAN can give a metal moments that are too large, or that the real one lacks, and can choose the wrong order."], "values": {"anisotropy_constant_MJ_per_m3": -1.22, "anisotropy_energy_meV_per_magnetic_atom": -0.14, "easy_plane_at_right_angles_to": "c", "direction_is_clear_of_the_k_point_error": true, "field_that_turns_it_out_of_the_plane_T": 2.3, "spin_magnetisation_T": 1.32, "orbital_moments_μB": {"spins along c": {"Mn": 0.015, "Co1": 0.073, "Co2": 0.069}, "spins along a": {"Mn": 0.015, "Co1": 0.081, "Co2": 0.081}}}, "structure": {"cell": {"a": 4.08, "c": 7.5}, "sites": [["Mn", "2d", "1/3", "2/3", 0.2135], ["Co", "2c", 0, 0, 0.3382], ["Co", "2d", "1/3", "2/3", 0.888], ["Zn", "1a", 0, 0, 0], ["Zn", "2d", "1/3", "2/3", 0.5631]], "relaxed_in": "r²SCAN", "starting_structure": "a calculated one from the Alexandria database"}, "ground_state": {"method": "r²SCAN", "program": "dft", "energy_above_hull_meV_per_atom": 90, "magnetic_order": "ferromagnetic"}, "notes_on_the_results": {"notes": ["Spin–orbit coupling is added to the collinear state by second variation. In r²SCAN the spin moments within atomic spheres are Mn 3.23, Co1 1.64, Co2 1.54, Zn1 −0.07, Zn2 −0.04 μB. The magnetic atoms are taken to be those of Mn, Co1 and Co2.", "The spins lie in the plane at right angles to c. Along c they cost 0.137 meV per magnetic atom more, so K = −1.22 MJ/m³, to within about 0.36 from the k-points and how they are summed.", "In meV per magnetic atom, the energy along a less that along c is made of −0.045 from spin–orbit coupling in second variation with smearing, −0.082 from removing the smearing and −0.010 from the dipolar fields between the atoms (without a sample's shape). Half the change in each element's spin–orbit energy is Mn +0.007, Co −0.074, Zn +0.024. That splits what two elements cause together equally between them, and would add up to the first part if second order were exact. The shares leave out what removing the smearing adds, so they are at best a rough guide to which element causes the anisotropy.", "Orbital moments are means over a site's atoms, projected on orthogonalised (Löwdin) atomic orbitals, in second variation, and positive where parallel to the atom's spin.", "As a magnet it has no easy axis, and so no magnetic hardness.", "The dipolar part is summed over the spin density of the run without spin–orbit coupling. It leaves out each atom's field on itself, taking an atom to be all the points that lie nearest to it. With touching spheres as the atoms, it would be −0.009 meV per magnetic atom, in place of −0.010.", "In its projected form, r²SCAN sees the spin density only along the direction that is being tested, so a tilt of the spins away from that direction has no exchange field.", "The finest k-mesh has 10,935 points. The directions' energies are summed on it by tetrahedra, which have no smearing but converge more slowly with the k-mesh. The density, the spin and orbital moments and the elements' shares have a Gaussian smearing of 0.1 eV. The PAW data and the cutoff, of 561 eV, are the defaults of the DFT code."]}, "run_times": {"this_property": ["r²SCAN single point (9 atoms, 405 k-points, spin-polarised): 22 s on 4 vCPUs (Intel Xeon).", "NumPy and SciPy, dipolar sum over the spin density: 5 s on 4 vCPUs (Intel Xeon).", "r²SCAN single point with force-theorem magnetic anisotropy, continued from the converged state, 2 runs (9 atoms, 405 k-points, spin-polarised): 2.8 min (3,240-point k-mesh for the non-self-consistent bands) and 7.0 min (10,935-point k-mesh for the non-self-consistent bands) on 4 vCPUs (Intel Xeon).", "Together these used 41 vCPU-minutes."]}}